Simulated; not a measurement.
{"formula": "NbWO5", "space_group": "C2/c", "property": "orbital make-up of the electronic states", "method": {"name": "r²SCAN+U (U = 3 eV on W), with Löwdin's projections of the states", "program": "our DFT code", "known_error": "In our tests on eleven compounds of Cr to Ni, VASP's U, which acts on other orbitals than our DFT code's, gave the d states 1 to 9 points more of the valence edge, in one made the lowest empty state another band's, and moved the d states' centre up by up to 0.4 eV and the anion's p down by up to 0.6 in the five where those were compared, while another choice of orbitals often changes a share by 10 to 60% of itself."}, "notes": ["Our DFT code projects the states on free atoms' orbitals, made orthogonal by Löwdin's method, and our own script averages over energy, so counts and shares are approximate.", "A shell's centre is the mean energy of the middle 80% of its filled states, over all its element's atoms, and its marks are the means around their 10% and 90% points. Its count includes its share of the bonds, so a formally empty shell has one too.", "What a shell has below the lowest energy that is counted, as in the 2s bands of N, O and F, is left out, so its count can be short.", "Energies are from the valence-band top, and states are counted down to −12 eV. A shell may have gaps between its marks, so its centre is a mean and needn't be a level. Weight in a distant band can pull a mark far out, and the centre too.", "The U lowers the filled states of the shell that it acts on and raises the empty ones, so these figures depend on its size.", "The shares of the highest filled and the lowest empty state are means over any states that are degenerate with them. Those within 0.3 eV can differ, since a flatter band nearby can outweigh that state.", "The rest of the states lies in shells that aren't named, such as most elements' outer s, or in no orbital, as between the atoms. Most metals' empty p shells aren't projected on, so their neighbours' counts and shares take in part of that weight.", "These states are calculated without spin–orbit coupling, which would split W 5d.", "The remaining notes are on the crystal's structure and ground state.", "The gap in r²SCAN+U may be too narrow, but a U on Mo or W can also open a gap in a crystal that is really a metal.", "The magnetic orders were compared without spin–orbit coupling, which is strong on W, and can change which is lowest.", "r²SCAN+U can choose the wrong magnetic order, or give one to a crystal that really has none.", "A U can give moments to a compound with one d electron that really has none, as it does the metal SrVO₃, and VO₂, whose ions really pair."], "caution": "The crystal's structure or ground state is in some doubt; see the notes after the results.", "structure": {"cell": {"a": 8.444, "b": 6.241, "c": 7.198, "beta": 115.28}, "sites": [["Nb", "4e", 0, 0.4767, 0.25], ["W", "4a", 0, 0, 0], ["O", "4e", 0, 0.142, 0.25], ["O", "8f", 0.0183, 0.3141, 0.9511], ["O", "8f", 0.2438, 0.032, 0.633]], "relaxed_in": "r²SCAN+U (U = 3 eV on W)", "starting_structure": "a calculated one from the Alexandria database"}, "values": {"filled_shells": {"Nb 4d": {"electrons_per_atom": 2.5, "centre_eV": -4.97, "lower_mark_eV": -6.9, "upper_mark_eV": -2.9}, "W 5d": {"electrons_per_atom": 3.2, "centre_eV": -4.46, "lower_mark_eV": -7.0, "upper_mark_eV": -0.2}, "O 2p": {"electrons_per_atom": 4.9, "centre_eV": -3.76, "lower_mark_eV": -6.4, "upper_mark_eV": -1.7}}, "shares_within_0.3_eV_of_the_valence_band_top_percent": {"W 5d": 58, "O 2p": 32, "Nb 4d": 5, "the rest": 5}, "shares_within_0.3_eV_of_the_conduction_band_bottom_percent": {"Nb 4d": 48, "W 5d": 43, "O 2p": 8, "the rest": 1}, "shares_of_the_highest_filled_state_percent": {"W 5d": 56, "O 2p": 36, "Nb 4d": 3, "the rest": 5}, "shares_of_the_lowest_empty_state_percent": {"Nb 4d": 49, "W 5d": 45, "O 2p": 6, "the rest": 1}}, "ground_state": {"method": "r²SCAN+U", "program": "our DFT code", "energy_above_hull_meV_per_atom": 32, "magnetic_order": "antiferromagnetic"}, "notes_on_the_results": {"notes": ["The remaining notes are on the crystal's structure and ground state.", "One compound that might be among its lowest competing phases, W₈O₂₁ (from the Materials Project, space group Pbam, with 116 atoms in its primitive cell), went uncalculated, so the energy above the hull may be too low.", "The electrons with a U may settle in several states, and this is the lowest that a search found in this cell."]}, "run_times": {"this_property": ["Our DFT code, r²SCAN+U single point with density of states (28 atoms, 75 k-points, 700-point k-mesh for the density of states, spin-polarised): 2.9 min on 16 vCPUs (AMD EPYC)."]}}